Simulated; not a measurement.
{"formula": "CaNi6In6", "space_group": "Immm", "property": "magnetic moments under pressure", "method": {"name": "r²SCAN, from cells of slightly less and more volume with the shape and atoms relaxed, at 0 K", "program": "dft", "known_error": "In our tests of r²SCAN on three strongly magnetic metals, the net moment's fall with pressure was within 12% of the measured one in two of them, but three times too small in YFe₂, and in 29 crystals whose d ln m/d ln V was 1 or more, another meta-GGA found no magnetic order in half, and typically differed by a factor of two in the rest."}, "caution": "The crystal's structure or ground state is in some doubt; see the notes after the results.", "values": {"log_moment_slope_with_log_volume": 10.0, "hydrostatic_bulk_modulus_GPa": 113}, "structure": {"cell": {"a": 5.261, "b": 8.885, "c": 9.122}, "sites": [["Ca", "2a", 0, 0, 0], ["Ni", "4h", 0, 0.2596, 0.5], ["Ni", "8k", 0.25, 0.25, 0.25], ["In", "4g", 0, 0.3286, 0], ["In", "4i", 0, 0, 0.3408], ["In", "4j", 0.5, 0, 0.1774]], "relaxed_in": "r²SCAN", "starting_structure": "a calculated one from the Alexandria database"}, "ground_state": {"method": "r²SCAN", "program": "dft", "energy_above_hull_meV_per_atom": 45, "magnetic_order": "ferromagnetic", "kind_of_order_is_decided_in_this_method": false}, "notes_on_the_results": {"notes": ["With 2% less and more volume (steps of 0.02 in ln V), and the shape and atoms relaxed, in the same magnetic order, the pressure changes by +2.37 and −2.15 GPa, which is a bulk modulus of 113 GPa. Each 1% of volume changes a by 0.37%, b by 0.28% and c by 0.35%.", "The integral of the spin density's size, which is 0.07 μB per atom, changes by −21.97% when squeezed and by +18.07% when stretched, so d ln m/d ln V is 10.01. The net moment changes by −0.130 and +0.107 μB per formula unit.", "The remaining notes are on the crystal's structure and ground state.", "The magnetic order is undecided, since the lowest states are too close to rank with confidence. DFT often gives a metal weak moments that the real one lacks, so this one's may not be real."]}, "run_times": {"this_property": ["r²SCAN relaxation in a fixed cell, 6 runs (13 atoms, 500 k-points, spin-polarised): from 26 s to 90 s (both of those: 3 steps) on 16 vCPUs, summing to 5.8 min."]}}